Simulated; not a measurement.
{"formula": "SrYAg2", "space_group": "P4/mmm", "property": "relaxed structure and formation energy", "method": {"name": "r²SCAN", "program": "dft", "known_error": "On alloys and other crystals with few anions or none in our tests, it missed measured formation enthalpies by 0.05 eV per atom and volumes by 1.5% on average. Its competing phases and elements may have used any of our builds. Put on one zero, their energies agreed within 0.13 meV per atom in nine of ten, but about one magnetic run in fifty ended in another state."}, "notes": ["A learned potential took the relaxation's first steps, and DFT finished it. No distortion of lower symmetry was looked for, except any that an order of spins or orbitals brings, so the crystal may be unstable against one.", "The hull is built from a list of measured and predicted phases of these elements, in the same method. Most of those were relaxed by a learned potential and then loosely by DFT, which in a few left the potential's cell as it was.", "In our tests the cohesive energies of 22 transition metals missed by 0.4 eV per atom on average, and a compound carries its elements' errors in proportion.", "The states at the Fermi level are averaged over about 0.1 eV.", "The formation energy is relative to fcc Sr (ferromagnetic in r²SCAN, unlike the real metal; the moments lower that metal by about 8 meV per Sr atom), hcp Y (ferromagnetic in r²SCAN, unlike the real metal; the moments lower that metal by about 40 meV per Y atom) and fcc Ag."], "structure": {"cell": {"a": 3.745, "c": 7.589}, "sites": [["Sr", "1a", 0, 0, 0], ["Y", "1b", 0, 0, 0.5], ["Ag", "2h", 0.5, 0.5, 0.2916]], "relaxed_in": "r²SCAN", "before_relaxation": {"source": "a calculated one from the Alexandria database", "space_group": "P4/mmm", "cell": {"a": 3.771, "c": 7.642}, "sites": [["Sr", "1a", 0, 0, 0], ["Y", "1b", 0, 0, 0.5], ["Ag", "2h", 0.5, 0.5, 0.2891]]}}, "values": {"formation_energy_eV_per_atom": -0.27, "energy_above_hull_meV_per_atom": 36, "cohesive_energy_eV_per_atom": 3.18, "band_gap_eV": 0.0, "states_at_fermi_level_per_eV_per_atom": 0.86, "unenhanced_sommerfeld_coefficient_mJ_per_K2_per_mol_of_atoms": 2.03, "density_g_per_cm3": 6.12, "volume_Å3_per_atom": 26.61, "magnetic_order": "none", "dimensions_of_bonding": 3, "is_polar": false, "nearest_neighbours_Å": {"Y–Ag": 3.08, "Sr–Ag": 3.45}, "neighbours": {"Sr": "8 Ag at 3.45 Å, 4 Sr at 3.75 Å and 2 Y at 3.79 Å", "Y": "8 Ag at 3.08 Å, 4 Y at 3.75 Å and 2 Sr at 3.79 Å", "Ag": "4 Y at 3.08 Å, 5 Ag (1 at 3.16 and 4 at 3.75 Å) and 4 Sr at 3.45 Å"}, "lowest_mixture_of_other_formulas": [{"formula": "SrAg", "space_group": "Pnma", "share_of_atoms": 0.5, "formation_energy_eV_per_atom": -0.289, "structure_is_from": "the Materials Project"}, {"formula": "YAg", "space_group": "Pm-3m", "share_of_atoms": 0.5, "formation_energy_eV_per_atom": -0.323, "structure_is_from": "the Materials Project"}], "energy_above_that_mixture_meV_per_atom": 36}, "notes_on_the_results": {"notes": ["Another structure of this formula, one built by analogy with a form of YMgAg₂, in space group Fm-3m, lies 77 meV per atom above the crystal.", "No lower state came from starting with parallel or opposed spins."]}, "run_times": {"relaxation_and_ground_state": ["The learned potential PET-MAD, first guess at the structure, which DFT may not use (4 atoms): 8 s on 4 vCPUs (AMD EPYC).", "r²SCAN single point, 12 runs: from 6 s (4 atoms, 294 k-points, light settings) to 19 s (8 atoms, 192 k-points, spin-polarised, light settings) on 4 vCPUs (AMD EPYC), summing to 2.1 min.", "r²SCAN relaxation (4 atoms, 384 k-points, 4 steps): 13 s on 4 vCPUs (AMD EPYC).", "r²SCAN relaxation (4 atoms, 1,944 k-points, 5 steps): 12 s on 16 vCPUs (AMD EPYC).", "r²SCAN single point with band energies (4 atoms, 432 k-points, bands at 205 k-points): 14 s on 4 vCPUs (AMD EPYC).", "Together these used 14 vCPU-minutes."]}}